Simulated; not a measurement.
{"formula": "Co6Ni3Ir", "space_group": "P2_1/m", "property": "electric field gradients and quadrupole couplings", "method": {"name": "r²SCAN", "program": "our DFT code", "known_error": "These runs use our DFT code's usual PAW data, as the ground state did."}, "notes": ["The gradients are for atoms at rest. Vzz is the tensor's principal value of largest size. A coupling is the size of eQVzz/h, for the isotope's tabulated quadrupole moment Q (Stone, IAEA, INDC(NDS)-0833, 2021). A site's number counts its element's sites in the structure's order.", "Spin–orbit coupling is left out, which can move the gradients at and beside Ir. In our tests it moved some heavy elements' by next to nothing, and Bi's in Bi₂Se₃ by over half.", "The gradients are those of the magnetic state, whose order, uneven filling of the orbitals or slight distortion can give a site a gradient or an asymmetry that the structure's symmetry forbids. Where it makes a site's atoms differ, the largest is given. An NQR line leaves out the hyperfine field of that order, which would split it.", "The remaining notes are on the crystal's structure and ground state.", "r²SCAN puts the magnetic metals Cr, Fe and Co too low in energy beside many of their compounds, so one that has been made can seem unstable, most of all where that element is among its competing phases.", "The magnetic orders were compared without spin–orbit coupling, which is strong on Ir, and can change which is lowest.", "r²SCAN can give a metal moments that are too large, or that the real one lacks, and can choose the wrong order."], "caution": "Some of these results are doubtful; see the notes after them.", "values": {"sites": {"Co1": {"Vzz_1e21_V_per_m2": 2.24, "asymmetry": 0.03, "isotope": "59Co", "quadrupole_coupling_size_MHz": 22.8, "highest_NQR_line_MHz": 4.88}, "Co2": {"Vzz_1e21_V_per_m2": -1.13, "asymmetry": 0.72, "isotope": "59Co", "quadrupole_coupling_size_MHz": 11.5, "highest_NQR_line_MHz": 2.32}, "Co3": {"Vzz_1e21_V_per_m2": 1.85, "asymmetry": 0.06, "isotope": "59Co", "quadrupole_coupling_size_MHz": 18.8, "highest_NQR_line_MHz": 4.02}, "Co4": {"Vzz_1e21_V_per_m2": 0.97, "asymmetry": 0.46, "isotope": "59Co", "quadrupole_coupling_size_MHz": 9.89, "highest_NQR_line_MHz": 2.07}, "Co5": {"Vzz_1e21_V_per_m2": 1.72, "asymmetry": 0.1, "isotope": "59Co", "quadrupole_coupling_size_MHz": 17.5, "highest_NQR_line_MHz": 3.74}, "Co6": {"Vzz_1e21_V_per_m2": 0.98, "asymmetry": 0.86, "isotope": "59Co", "quadrupole_coupling_size_MHz": 10.0, "highest_NQR_line_MHz": 1.97}, "Ni1": {"Vzz_1e21_V_per_m2": -0.36, "asymmetry": 0.72, "isotope": "61Ni", "quadrupole_coupling_size_MHz": 1.41, "highest_NQR_line_MHz": 0.763}, "Ni2": {"Vzz_1e21_V_per_m2": 0.69, "asymmetry": 0.17, "isotope": "61Ni", "quadrupole_coupling_size_MHz": 2.72, "highest_NQR_line_MHz": 1.37}, "Ni3": {"Vzz_1e21_V_per_m2": -0.94, "asymmetry": 0.13, "isotope": "61Ni", "quadrupole_coupling_size_MHz": 3.68, "highest_NQR_line_MHz": 1.85}, "Ir": {"Vzz_1e21_V_per_m2": 2.32, "asymmetry": 0.14, "Vzz_axis": "towards a neighbouring Ni", "isotope": "191Ir", "quadrupole_coupling_size_MHz": 45.8, "highest_NQR_line_MHz": 23.0}}}, "structure": {"cell": {"a": 6.646, "b": 4.057, "c": 8.727, "beta": 109.65}, "sites": [["Co", "2e", 0.0054, 0.25, 0.415], ["Co", "2e", 0.1971, 0.25, 0.2184], ["Co", "2e", 0.4065, 0.25, 0.0237], ["Co", "2e", 0.5936, 0.25, 0.321], ["Co", "2e", 0.7992, 0.25, 0.1093], ["Co", "2e", 0.7964, 0.25, 0.6167], ["Ni", "2e", 0.4052, 0.25, 0.518], ["Ni", "2e", 0.6077, 0.25, 0.8164], ["Ni", "2e", 0.9977, 0.25, 0.9198], ["Ir", "2e", 0.2054, 0.25, 0.7203]], "relaxed_in": "r²SCAN", "starting_structure": "a calculated one from the Alexandria database"}, "ground_state": {"method": "r²SCAN", "program": "our DFT code", "energy_above_hull_meV_per_atom": 10, "magnetic_order": "ferromagnetic"}, "notes_on_the_results": {"notes": ["At Ir, a coarser mesh of k-points changes the gradient by 11%.", "By Löwdin's projections in our DFT code, Ir's d orbitals hold 8.11 electrons, and dxy + dx²−y² − (dxz + dyz)/2 − dz² is +0.02, with z along the axis of Vzz. These counts move charge from anions to cations, so they compare only between sites with like neighbours, and to about 0.03 electron. A positive imbalance makes Vzz more positive, but uneven p orbitals, which aren't counted, often outweigh it.", "The gradient at Ir is less sure than the known error says.", "The gradient at Ni1, Ni2 and Ni3 is less sure than the known error says. In our repeats of gradients over 0.3 × 10²¹ V/m² that passed our other checks, our DFT code's and VASP's sizes differed by over a quarter at 17 of 48 sites of Ni, against 4% of the sites of most other elements.", "At Co1, Co2, Co3, Co4, Co5, Co6, Ni1, Ni2 and Ni3, a coarser mesh of k-points may change the gradient by up to a quarter, or by 0.04 × 10²¹ V/m² where it is small.", "Where the asymmetry is near 1, Vzz's sign and axis say little."]}, "run_times": {"this_property": ["Our DFT code, r²SCAN single point with electric field gradients (20 atoms, 880 k-points, spin-polarised): 7.9 min on 16 vCPUs (Intel Xeon).", "Our DFT code, r²SCAN single point with electric field gradients on a coarser k-mesh as a check (20 atoms, 384 k-points, spin-polarised): 3.6 min on 16 vCPUs (Intel Xeon).", "Our DFT code, r²SCAN single point (20 atoms, 384 k-points, spin-polarised): 4.4 min on 16 vCPUs (Intel Xeon).", "Together these used 4.2 vCPU-hours."]}}